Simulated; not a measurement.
{"series": "on bare Ir(111): ZnEt₂ loses one Et after another, the first as it arrives from the gas", "what_changes": "the number of ligands already lost", "about": "These values are gathered from the members' own records, and the series may have further members that aren't given here. A pair of members is compared in the methods that have both. The methods disagree on it if two put it in opposite orders, each by more than any stated margin, and it's otherwise too close to tell if one is within that margin. Signs are counted likewise. A percentage is null where the mean size is within the margin. Agreement between methods doesn't show that they're right.", "quantities": [{"quantity": "the largest rise on the whole way from the reactants to the products, any desorption included, in eV", "methods_and_checks": [{"for": ["0"], "about": "Plane-wave PAW DFT on slabs in the DFT code, with no zero-point terms. A learned potential proposed the structures, r²SCAN+rVV10 converged them, and any other method is a single point on those. This sort of step missed our check against measurements. Against 10 barriers from the gas to the dissociation of H₂, CH₄ and NH₃ on elemental metals, derived from experiments, r²SCAN+rVV10 was off by 0.34 eV on average (55% of their mean size), and too low in 9. Of 24 differences over 0.3 eV between those cases, r²SCAN+rVV10 had the right sign in 24, and was off by 0.26 eV (35%) on average. Most of the references are for a rigid face, where ours relaxes. That of H₂ on Ru is on the way in from the gas, where ours is a later saddle. No precursor was checked. RPBE has no dispersion term, so can put a state that dispersion binds, as it does a large adsorbed molecule, far too high. The methods' agreement is therefore also counted without it."}, {"for": ["1"], "about": "Plane-wave PAW DFT on slabs in the DFT code, with no zero-point terms. A learned potential proposed the structures, r²SCAN+rVV10 converged them, and any other method is a single point on those. This sort of step hasn't been checked against measurements. Where 17 of our saddles' energies from the gas were set against experiments, mostly for small molecules on silicon and metals, r²SCAN+rVV10 was off by 0.38 eV on average (70% of their mean size), and too low in 16. On the same structures the error was 0.30 eV (55%) in rev-vdW-DF2, 0.28 eV (51%) in RPBE. RPBE has no dispersion term, so can put a state that dispersion binds, as it does a large adsorbed molecule, far too high. The methods' agreement is therefore also counted without it."}], "members": [{"member": "0", "note": "No saddle was found.", "r²SCAN+rVV10": 0.0}, {"member": "1", "r²SCAN+rVV10": 0.32, "rev-vdW-DF2": 0.36, "RPBE": 0.8}]}, {"quantity": "the reaction energy, in eV", "methods_and_checks": [{"for": ["0"], "about": "Plane-wave PAW DFT on slabs in the DFT code, with no zero-point terms. A learned potential proposed the structures, r²SCAN+rVV10 converged them, and any other method is a single point on those. This sort of step missed our check against measurements. Against 10 barriers from the gas to the dissociation of H₂, CH₄ and NH₃ on elemental metals, derived from experiments, r²SCAN+rVV10 was off by 0.34 eV on average (55% of their mean size), and too low in 9. Of 24 differences over 0.3 eV between those cases, r²SCAN+rVV10 had the right sign in 24, and was off by 0.26 eV (35%) on average. Most of the references are for a rigid face, where ours relaxes. That of H₂ on Ru is on the way in from the gas, where ours is a later saddle. No precursor was checked. RPBE has no dispersion term, so can put a state that dispersion binds, as it does a large adsorbed molecule, far too high. The methods' agreement is therefore also counted without it."}, {"for": ["1"], "about": "Plane-wave PAW DFT on slabs in the DFT code, with no zero-point terms. A learned potential proposed the structures, r²SCAN+rVV10 converged them, and any other method is a single point on those. This sort of step hasn't been checked against measurements. Where 17 of our saddles' energies from the gas were set against experiments, mostly for small molecules on silicon and metals, r²SCAN+rVV10 was off by 0.38 eV on average (70% of their mean size), and too low in 16. On the same structures the error was 0.30 eV (55%) in rev-vdW-DF2, 0.28 eV (51%) in RPBE. RPBE has no dispersion term, so can put a state that dispersion binds, as it does a large adsorbed molecule, far too high. The methods' agreement is therefore also counted without it."}], "members": [{"member": "0", "r²SCAN+rVV10": -2.88, "rev-vdW-DF2": -2.46, "RPBE": -1.15}, {"member": "1", "r²SCAN+rVV10": 0.06, "rev-vdW-DF2": 0.03, "RPBE": 0.47}], "agreement": {"margin": 0.03, "all methods but RPBE": {"on_each_member's_sign": {"agree": 1, "disagree": 0, "too_close_to_tell": 1}, "on_each_pair's_order": {"agree": 1, "disagree": 0}}, "all methods": {"on_each_member's_sign": {"agree": 1, "disagree": 0, "too_close_to_tell": 1}, "on_each_pair's_order": {"agree": 1, "disagree": 0}}, "rev-vdW-DF2 against r²SCAN+rVV10": {"on_each_member's_sign": {"agree": 1, "disagree": 0, "too_close_to_tell": 1}, "on_each_pair's_order": {"agree": 1, "disagree": 0}, "mean_difference": 0.195, "mean_absolute_difference_as_percent_of_the_mean_size": 15.3, "mean_absolute_difference_in_changes_between_members_as_percent_of_their_mean_size": 15.3}, "RPBE against r²SCAN+rVV10": {"on_each_member's_sign": {"agree": 2, "disagree": 0}, "on_each_pair's_order": {"agree": 1, "disagree": 0}, "mean_difference": 1.07, "mean_absolute_difference_as_percent_of_the_mean_size": 72.8, "mean_absolute_difference_in_changes_between_members_as_percent_of_their_mean_size": 44.9}}}]}